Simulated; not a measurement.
{"formula": "Ba3Zn3In2", "space_group": "Cmcm", "property": "Bader charges", "method": {"name": "r²SCAN, with Bader's analysis of the density", "program": "our DFT code", "known_error": "In our tests on over 100 crystals, our DFT code's and VASP's mean charges of an element differed by 0.01 e in the median, and by about 0.3 e at most, in perchlorates, where our DFT code's match a calculation with all the electrons."}, "notes": ["Sites are numbered by element in the order of the structure's list, and are given only where an element's atoms differ by 0.05 e or more.", "A Bader charge is not an oxidation state: in a salt it's usually smaller, and in an alloy it also counts how the atoms share the space.", "Our own script averages the atoms' charges, and gives any maximum of the density on a bond between two like atoms of a non-metal or metalloid to those atoms.", "Electrons between the atoms, as in an electride, count as an atom's unless the density has a maximum there."], "caution": "The crystal's structure or ground state is in some doubt; see the notes after the results.", "values": {"mean_charges_e": {"Ba": 1.11, "Zn": -0.63, "In": -0.72}, "charges_of_unlike_sites_e": {"Zn1": -0.88, "Zn2": -0.5}, "mean_basin_volumes_Å3": {"Ba": 31.6, "Zn": 29.0, "In": 33.8}}, "structure": {"cell": {"a": 5.092, "b": 11.85, "c": 16.538}, "sites": [["Ba", "4c", 0, 0.0847, 0.25], ["Ba", "8f", 0, 0.396, 0.1015], ["Zn", "4c", 0, 0.7841, 0.25], ["Zn", "8f", 0, 0.1106, 0.0345], ["In", "8f", 0, 0.3028, 0.5979]], "relaxed_in": "r²SCAN", "starting_structure": "a calculated one from the Alexandria database"}, "ground_state": {"method": "r²SCAN", "program": "our DFT code", "energy_above_hull_meV_per_atom": 62, "magnetic_order": "ferromagnetic", "kind_of_order_is_decided_in_this_method": false}, "notes_on_the_results": {"notes": ["The remaining notes are on the crystal's structure and ground state.", "The magnetic order is undecided, since the lowest states are too close to rank with confidence. DFT often gives a metal weak moments that the real one lacks, so this one's may not be real."]}, "run_times": {"this_property": ["Our DFT code, r²SCAN single point with Bader charges (16 atoms, 225 k-points, spin-polarised): 1.7 min on 16 vCPUs (AMD EPYC)."]}}